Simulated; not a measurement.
{"formula": "Zr2Pd2AlBi", "space_group": "I-42d", "property": "orbital make-up of the electronic states", "method": {"name": "r²SCAN, with Löwdin's projections of the states", "program": "our DFT code", "known_error": "In our tests on 61 crystals, our DFT code and VASP agreed within 0.05 eV on a centre and 1 point on a share nine times in ten, but another choice of orbitals often changes a share by 10 to 60% of itself, and typically moves a centre by 0.1 eV, or by 0.3 for an early metal's d and 0.7 for a metal's p."}, "notes": ["Our DFT code projects the states on free atoms' orbitals, made orthogonal by Löwdin's method, and our own script averages over energy, so counts and shares are approximate.", "A shell's centre is the mean energy of the middle 80% of its filled states, over all its element's atoms, and its marks are the means around their 10% and 90% points. Its count includes its share of the bonds, so a formally empty shell has one too.", "Energies are from the valence-band top, and states are counted down to −12 eV, or −17 for Zr 4d, Al 3p, Bi 6s and Bi 6p. A shell may have gaps between its marks, so its centre is a mean and needn't be a level. Weight in a distant band can pull a mark far out, and the centre too.", "The shares of the highest filled and the lowest empty state are means over any states that are degenerate with them. Those within 0.3 eV can differ, since a flatter band nearby can outweigh that state.", "The rest of the states lies in shells that aren't named, such as most elements' outer s, or in no orbital, as between the atoms. Most metals' empty p shells aren't projected on, so their neighbours' counts and shares take in part of that weight.", "These states are calculated without spin–orbit coupling, which would split Bi 6p.", "The remaining notes are on the crystal's structure and ground state.", "In an intermetallic compound, boride, carbide or silicide of a transition metal, the gap in r²SCAN can be too wide as well as too narrow."], "values": {"filled_shells": {"Zr 4d": {"electrons_per_atom": 2.9, "centre_eV": -1.97, "lower_mark_eV": -4.9, "upper_mark_eV": -0.3}, "Pd 4d": {"electrons_per_atom": 9.2, "centre_eV": -3.85, "lower_mark_eV": -4.8, "upper_mark_eV": -2.7}, "Al 3p": {"electrons_per_atom": 2.5, "centre_eV": -1.75, "lower_mark_eV": -4.4, "upper_mark_eV": -0.3}, "Bi 6s": {"electrons_per_atom": 1.6, "centre_eV": -11.56, "lower_mark_eV": -11.8, "upper_mark_eV": -7.2}, "Bi 6p": {"electrons_per_atom": 3.6, "centre_eV": -3.1, "lower_mark_eV": -5.1, "upper_mark_eV": -0.9}}, "shares_within_0.3_eV_of_the_valence_band_top_percent": {"Zr 4d": 63, "Al 3p": 24, "Pd 4d": 4, "Bi 6p": 2, "the rest": 7}, "shares_within_0.3_eV_of_the_conduction_band_bottom_percent": {"Zr 4d": 56, "Pd 4d": 18, "Al 3p": 14, "Bi 6p": 6, "the rest": 5}, "shares_of_the_highest_filled_state_percent": {"Zr 4d": 86, "Al 3p": 5, "Pd 4d": 1, "Bi 6p": 1, "the rest": 6}, "shares_of_the_lowest_empty_state_percent": {"Zr 4d": 52, "Pd 4d": 20, "Al 3p": 16, "Bi 6p": 5, "the rest": 6}}, "structure": {"cell": {"a": 6.343, "c": 12.669}, "sites": [["Zr", "8c", 0, 0, 0.2448], ["Pd", "8d", 0.2329, 0.25, 0.125], ["Al", "4a", 0, 0, 0], ["Bi", "4b", 0, 0, 0.5]], "relaxed_in": "r²SCAN", "starting_structure": "a calculated one from the Open Quantum Materials Database"}, "ground_state": {"method": "r²SCAN", "program": "our DFT code", "energy_above_hull_meV_per_atom": 13, "magnetic_order": "none"}, "run_times": {"this_property": ["Our DFT code, r²SCAN single point with density of states (12 atoms, 5×5×5 k-mesh, 10×10×10 k-mesh for the density of states): 38 s on 16 vCPUs (AMD EPYC)."]}}